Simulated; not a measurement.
{"formula": "Sr2ZnN2", "space_group": "I4/mmm", "property": "relaxed structure and formation energy", "method": {"name": "r²SCAN", "program": "dft", "known_error": "On compounds other than oxides and halides in our tests, it missed measured formation enthalpies by 0.06 eV per atom and volumes by 1.6% on average. Its competing phases and elements may have used any of our builds. Put on one zero, their energies agreed within 0.13 meV per atom in nine of ten, but about one magnetic run in fifty ended in another state."}, "notes": ["A learned potential took the relaxation's first steps, and DFT finished it. No distortion of lower symmetry was looked for, except any that an order of spins or orbitals brings, so the crystal may be unstable against one.", "The hull is built from a list of measured and predicted phases of these elements, in the same method. Most of those were relaxed by a learned potential and then loosely by DFT, which in a few left the potential's cell as it was.", "The formation energy is relative to fcc Sr (ferromagnetic in r²SCAN, unlike the real metal; the moments lower that metal by about 8 meV per Sr atom), hcp Zn and N₂ molecules.", "Our list of phases has no other structure of this formula, so none was compared.", "The gap in r²SCAN is typically 20 to 30% too narrow, by our tests."], "values": {"formation_energy_eV_per_atom": -0.725, "energy_above_hull_meV_per_atom": 0, "cohesive_energy_eV_per_atom": 3.65, "band_gap_eV": 1.14, "gap_is_direct": true, "least_direct_gap_eV": 1.14, "density_g_per_cm3": 4.7, "volume_Å3_per_atom": 18.96, "magnetic_order": "none", "dimensions_of_bonding": 3, "is_polar": false, "nearest_neighbours_Å": {"Zn–N": 1.82, "Sr–N": 2.54}, "neighbours": {"Sr": "5 N (1 at 2.54 and 4 at 2.73 Å) [SrN₅ square pyramid]", "Zn": "2 N at 1.82 Å (180° apart)", "N": "1 Zn at 1.82 Å and 5 Sr (1 at 2.54 and 4 at 2.73 Å)"}, "shortest_distances_of_other_pairs_Å": {"Sr–Zn": 3.39, "Sr–Sr": 3.59, "Zn–Zn": 3.85}, "lowest_mixture_of_other_formulas": [{"formula": "SrN", "space_group": "C2/m", "share_of_atoms": 0.737, "formation_energy_eV_per_atom": -0.679, "structure_is_from": "the Materials Project"}, {"formula": "Sr4Zn51", "space_group": "R-3", "share_of_atoms": 0.216, "formation_energy_eV_per_atom": -0.219, "structure_is_from": "the Materials Project"}, {"formula": "SrN2", "space_group": "I4/mmm", "share_of_atoms": 0.047, "formation_energy_eV_per_atom": -0.654, "structure_is_from": "the Materials Project"}], "energy_above_that_mixture_meV_per_atom": -146}, "measured": ["Measured at an unlisted temperature: a = 3.857 Å and c = 12.935 Å (Yamane and DiSalvo, Journal of Solid State Chemistry, 1995; COD 1005019). The relaxed volume is 1.5% smaller. In the measured cell, the relaxed fractional coordinates put every atom within 0.04 Å of its measured place.", "Measured: volume 19.24 Å³/atom (diffraction)."], "structure": {"cell": {"a": 3.853, "c": 12.773}, "sites": [["Sr", "4e", 0, 0, 0.3415], ["Zn", "2a", 0, 0, 0], ["N", "4e", 0, 0, 0.1425]], "relaxed_in": "r²SCAN", "before_relaxation": {"source": "a measured one from the Crystallography Open Database", "space_group": "I4/mmm", "cell": {"a": 3.857, "c": 12.935}, "sites": [["Sr", "4e", 0, 0, 0.3409], ["Zn", "2a", 0, 0, 0], ["N", "4e", 0, 0, 0.1449]]}}, "notes_on_the_results": {"notes": ["Through its 5 N, Sr shares edges with 8 Sr, and corners with 4 Sr (Sr–N–Sr 171°). That count leaves out Zn.", "The relaxed crystal is itself among the listed phases, one from the Materials Project, and the Materials Project or the COD lists a sample in its space group.", "No moments survive from a start with parallel spins.", "The band gap is direct, at Γ."]}, "run_times": {"relaxation_and_ground_state": ["r²SCAN single point, 2 runs (5 atoms): 6 s (400 k-points) and 7 s (100 k-points, spin-polarised) on 4 vCPUs (AMD EPYC).", "r²SCAN relaxation (5 atoms, 100 k-points, 5 steps): 8 s on 4 vCPUs (AMD EPYC).", "r²SCAN single point with band energies, 2 runs (5 atoms, 100 k-points): 7 s (bands at 3 k-points) and 10 s (bands at 60 k-points) on 4 vCPUs (AMD EPYC).", "Together these used 2.5 vCPU-minutes."]}}